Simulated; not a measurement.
{"formula": "WPd12In3", "space_group": "P4/mmm", "property": "relaxed structure and formation energy", "method": {"name": "r²SCAN", "program": "dft", "known_error": "On alloys and other crystals with few anions or none in our tests, it missed measured formation enthalpies by 0.05 eV per atom and volumes by 1.5% on average. Its competing phases and elements may have used any of our builds. Put on one zero, their energies agreed within 0.13 meV per atom in nine of ten, but about one magnetic run in fifty ended in another state."}, "notes": ["A learned potential took the relaxation's first steps, and DFT finished it. No distortion of lower symmetry was looked for, except any that an order of spins or orbitals brings, so the crystal may be unstable against one.", "The values with spin–orbit coupling rest on a further run, with no atom moved. All the others leave it out.", "The hull is built from a list of measured and predicted phases of these elements, in the same method. Most of those were relaxed by a learned potential and then loosely by DFT, which in a few left the potential's cell as it was.", "In our tests the cohesive energies of 22 transition metals missed by 0.4 eV per atom on average, and a compound carries its elements' errors in proportion.", "The states at the Fermi level are averaged over about 0.1 eV.", "A label such as Pd1 counts that element's sites, in the structure's order.", "The formation energy is relative to bcc W, fcc Pd (ferromagnetic in r²SCAN, unlike the real metal; the moments lower that metal by about 10 meV per Pd atom) and tetragonal In.", "Our list of phases has no other structure of this formula, so none was compared."], "values": {"formation_energy_eV_per_atom": -0.383, "energy_above_hull_meV_per_atom": 16, "cohesive_energy_eV_per_atom": 4.41, "band_gap_eV": 0.0, "states_at_fermi_level_per_eV_per_atom": 0.39, "unenhanced_sommerfeld_coefficient_mJ_per_K2_per_mol_of_atoms": 0.91, "density_g_per_cm3": 11.94, "volume_Å3_per_atom": 15.69, "magnetic_order": "none", "formation_energy_with_spin_orbit_eV_per_atom": -0.38, "band_gap_with_spin_orbit_eV": 0.0, "states_at_fermi_level_with_spin_orbit_per_eV_per_atom": 0.39, "dimensions_of_bonding": 3, "is_polar": false, "nearest_neighbours_Å": {"Pd–Pd": 2.71, "W–Pd": 2.71, "Pd–In": 2.78}, "neighbours": {"W": "12 Pd (8 at 2.71 and 4 at 2.80 Å) [cuboctahedron]", "Pd1": "8 Pd at 2.71 Å and 4 W at 2.80 Å [cuboctahedron]", "Pd2, Pd3 and Pd5": "4 In at 2.78 to 2.84 Å and 8 Pd at 2.80 to 2.88 Å [cuboctahedron]", "Pd4": "2 W at 2.71 Å, 8 Pd (2 at 2.71, 4 at 2.80 and 2 at 2.85 Å) and 2 In at 2.95 Å [cuboctahedron]", "In1 and In2": "12 Pd at 2.78 to 2.95 Å [cuboctahedron]"}, "shortest_distances_of_other_pairs_Å": {"W–W": 3.95, "In–In": 3.95}, "lowest_mixture_of_other_formulas": [{"formula": "Pd3In", "space_group": "I4/mmm", "share_of_atoms": 0.75, "formation_energy_eV_per_atom": -0.503, "structure_is_from": "the Materials Project"}, {"formula": "WPd8", "space_group": "I4/mmm", "share_of_atoms": 0.211, "formation_energy_eV_per_atom": -0.107, "structure_is_from": "Alexandria"}, {"formula": "W", "share_of_atoms": 0.039}], "energy_above_that_mixture_meV_per_atom": 16}, "structure": {"cell": {"a": 3.954, "c": 16.061}, "sites": [["W", "1a", 0, 0, 0], ["Pd", "1c", 0.5, 0.5, 0], ["Pd", "1d", 0.5, 0.5, 0.5], ["Pd", "2h", 0.5, 0.5, 0.2431], ["Pd", "4i", 0, 0.5, 0.1153], ["Pd", "4i", 0, 0.5, 0.3732], ["In", "1b", 0, 0, 0.5], ["In", "2g", 0, 0, 0.2516]], "relaxed_in": "r²SCAN", "before_relaxation": {"source": "a calculated one from the Alexandria database", "space_group": "P4/mmm", "cell": {"a": 3.993, "c": 16.213}, "sites": [["W", "1a", 0, 0, 0], ["Pd", "1c", 0.5, 0.5, 0], ["Pd", "1d", 0.5, 0.5, 0.5], ["Pd", "2h", 0.5, 0.5, 0.2432], ["Pd", "4i", 0, 0.5, 0.1152], ["Pd", "4i", 0, 0.5, 0.3731], ["In", "1b", 0, 0, 0.5], ["In", "2g", 0, 0, 0.2514]]}}, "notes_on_the_results": {"notes": ["No lower state came from starting with parallel or opposed spins."]}, "run_times": {"relaxation_and_ground_state": ["The learned potential PET-MAD, first guess at the structure, which DFT may not use (16 atoms): 11 s on 4 vCPUs (AMD EPYC).", "r²SCAN single point, 5 runs (16 atoms): from 16 s (196 k-points, light settings) to 41 s (256 k-points, light settings) on 4 vCPUs (Intel Xeon), summing to 2.5 min.", "r²SCAN single point, 7 runs: from 11 s (16 atoms, 864 k-points) to 1.7 min (32 atoms, 100 k-points, spin-polarised, light settings) on 16 vCPUs, summing to 3.9 min.", "r²SCAN relaxation (16 atoms, 196 k-points, 5 steps): 24 s on 16 vCPUs (Intel Xeon).", "r²SCAN single point with band energies (16 atoms, 196 k-points, bands at 111 k-points): 12 s on 16 vCPUs (AMD EPYC).", "r²SCAN single point with density of states (16 atoms, 98 k-points, 784-point k-mesh for the density of states): 26 s on 16 vCPUs (Intel Xeon).", "r²SCAN+SOC single point with density of states (16 atoms, 98 k-points, 784-point k-mesh for the density of states): 34 s on 16 vCPUs (AMD EPYC).", "Together these used 98 vCPU-minutes."]}}